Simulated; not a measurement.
{"material": "amorphous SiO₂/largely crystalline HfO₂ with an oxide layer of 50% Dy and 50% Pr", "family": "dipole layers between amorphous silica and largely crystalline hafnia", "design": {"dopant": "Pr", "codopant": "Dy", "share": 50}, "added_cations_1e14_per_cm2": {"Dy": 3.63, "Pr": 3.63}, "method": "Learned potentials made this structure. NEP89 quenched the two films, and PET-MAD relaxed them, and then, with every mass set to 25 u, melted the middle of the stack at 5000 K, held it at 3200 K for 4.5 ps, cooled it to 1400 K in 9 ps and then to 100 K, and relaxed it. r²SCAN in our DFT code at 500 eV (PAW, Γ point, dipole correction) then relaxed it for up to 12 steps, towards 0.12 eV/Å. Atoms tagged 0 stayed where the potentials put them, and those tagged 2 moved as one body. The undoped stacks' and crystalline oxides' values were calculated beforehand in our DFT code, with the same PAW files. A threshold shift is the vacuum step of a blank, which is the same stack with a layer of HfO₂, less this stack's. The learned potential is poor for open 4f shells, so it melted Y in place of Dy, and only the DFT relaxation tells the two apart. There Dy is trivalent, with its 4f electrons held in the core, so their levels are left out of the gap. The learned potential is poor for open 4f shells, so it melted La in place of Pr, and only the DFT relaxation tells the two apart. There Pr is trivalent, with its 4f electrons held in the core, so their levels are left out of the gap.", "check_against_measurements": "This method missed its check: for six elements, differences between mean shifts were 0.32 V off, where 0.25 was allowed and predicting no change gives 0.44. That supports a large change's direction, and not its size. The other quantities are unchecked. Measured with Dy alone, in other stacks: about −0.25 V from a 1 nm cap, of which an unknown share reached the interface (Van Elshocht et al., Journal of Vacuum Science and Technology B 27, 209, 2009). No measured shift was compared for Pr.", "limits": "There is no silicon channel, gate metal or fixed charge, and the layer was put at the interface by hand. The potentials have no explicit long-range electrostatics. PET-MAD's energies favour large dipoles more than r²SCAN's do, so it probably exaggerates differences between layers. The slab's free faces can set its gap. The melt's height is fixed by an assumed volume for each oxide, which the added thickness mostly repeats.", "note": "This is one small glass. Its step scatters from glass to glass by 0.6 to 1.2 V, depending on the layer, so only the mean of many is a prediction. A state's shares are as our DFT code divides it among the atoms, and another division would give other shares.", "caution": "Some of these results are doubtful; see the notes after them.", "zero_of_the_shifts": "The blank only adds HfO₂ to HfO₂, which should shift nothing, yet its vacuum step lies 0.26 ± 0.05 V from that of the stack with no layer, for an unknown cause. So the zero of these shifts is unsure by about that much, and those from the blank were mostly more negative than the measured ones.", "threshold_shift_of_all_cells_V": {"mean": -0.549, "standard_error": 0.068, "cells": 128, "mean_from_the_stack_with_no_layer": -0.284}, "r2SCAN": {"vacuum_step_hafnia_less_silica_eV": -0.73, "slab_gap_eV": 3.754, "highest_filled_state_shares": {"O": 0.94, "Si": 0.03, "Hf": 0.01, "Pr": 0.01, "Dy": 0.0}, "lowest_empty_state_shares": {"O": 0.39, "Si": 0.01, "Hf": 0.29, "Pr": 0.29, "Dy": 0.02}, "threshold_shift_V": -0.038, "largest_force_left_eV_per_angstrom": 0.093, "dopants": {"Dy": {"effective_coordination_number": 5.8, "oxygen_bond_angstrom": 2.279, "share_of_its_oxygens_on_Si": 0.45, "share_of_its_oxygens_on_Hf": 0.55}, "Pr": {"effective_coordination_number": 4.84, "oxygen_bond_angstrom": 2.39, "share_of_its_oxygens_on_Si": 0.67, "share_of_its_oxygens_on_Hf": 0.29}}, "Si_O_Si_bridges": 41, "oxygens_on_one_Si": 14, "O_O_bonds": 0}, "structure_from_the_learned_potentials": {"cell_angstrom": [10.5, 10.5, 29.0], "elements": "O Si Si O O Si Si O O Si O O O O O O Si Si O O O O O Si O O O O O Si O O Si Si Si O O O O O Si O Si O O Si O Si O O O O O O Si Si Si O Si O Si O O O O O Si Si Si O O O O O Hf O O O O O Hf O Hf O Hf O O O O Hf O O O O O Hf O Hf Hf O Hf O O Hf Hf O O O O Hf O O Hf O O Hf Hf O Hf Hf O Hf Hf O O O Hf O O O O Hf O Hf O O Hf Hf O O O O O O O O O Pr O O Pr O Dy O O O O Dy Dy O Dy O Pr Pr", "tags": "10001001011011011111001100001111101001110010110010011001110010110010011122221221212122121122222112222121121211221221121211111121211221122211111111111111111111111111", "positions_angstrom": [[0.881, 1.267, 10.351], [0.858, 0.258, 6.412], [0.683, 7.931, 6.064], [0.767, 7.976, 7.695], [6.994, 3.618, 13.853], [5.648, 7.048, 6.319], [1.409, 3.101, 6.478], [4.109, 8.482, 11.289], [6.904, 7.275, 5.267], [4.198, 3.389, 10.644], [1.53, 4.901, 13.295], [8.52, 2.298, 7.94], [3.497, 3.83, 12.053], [8.788, 1.509, 14.55], [2.857, 6.079, 7.784], [3.553, 3.069, 18.194], [2.592, 7.957, 10.838], [7.319, 2.007, 14.048], [9.296, 7.421, 11.388], [9.878, 9.904, 12.504], [10.346, 3.455, 6.219], [1.143, 9.414, 5.53], [2.163, 8.515, 15.993], [10.246, 8.738, 11.451], [4.306, 6.373, 5.663], [8.108, 4.556, 6.718], [7.948, 8.412, 7.351], [8.141, 2.042, 5.467], [6.969, 1.354, 9.853], [7.818, 2.678, 9.347], [7.822, 5.301, 11.841], [1.323, 3.804, 10.624], [5.439, 8.146, 10.282], [8.178, 8.204, 5.731], [6.238, 1.469, 11.298], [1.36, 10.481, 7.935], [1.685, 6.778, 5.537], [3.276, 2.156, 10.07], [6.135, 9.299, 9.342], [2.306, 8.916, 9.577], [8.206, 0.493, 6.02], [6.148, 6.028, 7.467], [8.167, 4.75, 13.354], [6.993, 0.261, 7.115], [2.546, 6.405, 10.427], [2.462, 10.136, 15.793], [1.627, 2.932, 8.065], [8.802, 3.104, 6.543], [10.232, 9.236, 9.883], [5.395, 8.51, 7.048], [6.852, 3.969, 8.969], [8.911, 2.978, 10.446], [4.738, 7.074, 9.31], [9.749, 0.4, 6.534], [2.838, 5.842, 6.19], [1.661, 2.483, 9.657], [8.008, 6.542, 10.831], [6.67, 7.482, 11.071], [6.639, 9.308, 7.784], [1.596, 1.596, 5.844], [1.831, 3.828, 12.198], [2.412, 4.269, 5.905], [7.411, 1.445, 12.457], [5.644, 2.994, 11.195], [9.667, 7.594, 5.541], [8.064, 9.692, 5.026], [3.567, 5.982, 9.214], [0.899, 9.18, 8.786], [7.376, 5.182, 8.036], [8.135, 6.116, 9.23], [9.478, 3.802, 13.26], [4.152, 4.526, 9.521], [4.625, 6.527, 22.163], [4.295, 8.277, 23.974], [3.146, 10.027, 23.548], [7.104, 4.777, 23.928], [8.558, 4.854, 19.824], [9.548, 8.28, 23.971], [7.146, 10.031, 21.968], [4.984, 7.992, 16.509], [0.482, 1.278, 22.442], [3.252, 8.454, 19.722], [5.739, 4.777, 22.449], [8.652, 8.234, 20.143], [3.149, 3.027, 23.546], [1.851, 4.783, 23.924], [1.056, 0.413, 15.543], [7.152, 6.521, 21.966], [6.052, 2.964, 18.258], [4.86, 8.157, 18.558], [4.622, 3.027, 22.155], [4.621, 10.03, 22.163], [9.874, 6.531, 22.158], [1.85, 1.278, 23.914], [9.547, 4.783, 23.974], [2.027, 10.041, 19.919], [5.997, 8.227, 20.274], [8.402, 6.528, 23.551], [5.737, 1.28, 22.453], [9.545, 1.273, 23.97], [8.401, 3.028, 23.556], [5.726, 10.058, 18.123], [1.897, 3.031, 21.962], [2.165, 3.098, 19.779], [4.715, 1.4, 18.506], [7.152, 3.028, 21.97], [0.763, 1.314, 20.314], [9.873, 3.032, 22.166], [3.31, 4.82, 19.967], [9.978, 8.305, 18.679], [9.867, 10.028, 22.153], [7.106, 8.277, 23.92], [9.962, 1.29, 18.699], [1.897, 10.025, 21.961], [1.901, 6.527, 21.961], [7.41, 3.035, 19.791], [7.478, 6.561, 19.857], [4.291, 1.282, 23.974], [4.829, 4.712, 18.445], [3.149, 6.526, 23.549], [3.506, 6.522, 18.136], [3.282, 6.8, 16.01], [2.108, 6.493, 19.792], [5.3, 5.099, 16.47], [0.811, 4.756, 20.239], [8.591, 6.93, 17.943], [0.488, 4.782, 22.447], [3.257, 1.16, 19.847], [1.854, 8.28, 23.918], [3.444, 10.243, 14.433], [0.811, 10.011, 18.379], [8.4, 10.027, 23.55], [7.103, 1.282, 23.929], [10.024, 4.694, 18.369], [6.098, 6.531, 18.4], [4.294, 4.773, 23.969], [0.486, 8.281, 22.443], [5.735, 8.279, 22.45], [0.788, 8.269, 20.339], [5.935, 1.359, 20.229], [6.036, 4.731, 20.235], [8.599, 1.331, 20.142], [9.857, 4.825, 16.459], [8.803, 2.91, 18.231], [3.531, 0.225, 16.951], [7.446, 8.911, 15.465], [4.27, 6.486, 14.343], [9.446, 9.883, 15.031], [0.804, 2.994, 18.267], [1.384, 8.392, 11.863], [0.632, 3.699, 15.15], [1.474, 2.321, 12.831], [7.059, 6.745, 16.198], [5.048, 0.505, 11.723], [2.546, 4.951, 15.839], [0.674, 6.575, 18.386], [6.092, 1.419, 14.877], [5.485, 9.97, 15.665], [9.806, 1.876, 11.969], [7.984, 5.925, 14.424], [7.352, 10.062, 19.766], [8.902, 10.08, 18.021], [4.476, 4.356, 14.462], [2.886, 0.371, 12.242]]}, "structure_after_r2SCAN": {"cell_angstrom": [10.5, 10.5, 29.0], "elements": "O Si Si O O Si Si O O Si O O O O O O Si Si O O O O O Si O O O O O Si O O Si Si Si O O O O O Si O Si O O Si O Si O O O O O O Si Si Si O Si O Si O O O O O Si Si Si O O O O O Hf O O O O O Hf O Hf O Hf O O O O Hf O O O O O Hf O Hf Hf O Hf O O Hf Hf O O O O Hf O O Hf O O Hf Hf O Hf Hf O Hf Hf O O O Hf O O O O Hf O Hf O O Hf Hf O O O O O O O O O Pr O O Pr O Dy O O O O Dy Dy O Dy O Pr Pr", "tags": "10001001011011011111001100001111101001110010110010011001110010110010011122221221212122121122222112222121121211221221121211111121211221122211111111111111111111111111", "positions_angstrom": [[0.897, 1.285, 10.347], [0.858, 0.258, 6.412], [0.683, 7.931, 6.064], [0.767, 7.976, 7.695], [7.064, 3.735, 13.731], [5.648, 7.048, 6.319], [1.409, 3.101, 6.478], [4.12, 8.485, 11.264], [6.904, 7.275, 5.267], [4.159, 3.476, 10.611], [1.332, 5.112, 13.088], [8.52, 2.298, 7.94], [3.402, 4.116, 11.897], [8.708, 1.571, 14.508], [2.857, 6.079, 7.784], [3.623, 3.224, 17.665], [2.605, 7.948, 10.85], [7.276, 2.124, 13.992], [9.304, 7.439, 11.347], [9.897, 9.947, 12.452], [10.346, 3.455, 6.219], [1.143, 9.414, 5.53], [1.954, 8.694, 15.547], [10.25, 8.748, 11.432], [4.306, 6.373, 5.663], [8.108, 4.556, 6.718], [7.948, 8.412, 7.351], [8.141, 2.042, 5.467], [6.845, 1.425, 9.821], [7.799, 2.67, 9.338], [7.914, 5.227, 11.659], [1.236, 3.889, 10.49], [5.456, 8.145, 10.283], [8.178, 8.204, 5.731], [6.167, 1.503, 11.289], [1.36, 10.481, 7.935], [1.685, 6.778, 5.537], [3.237, 2.224, 10.088], [6.157, 9.297, 9.344], [2.303, 8.934, 9.597], [8.206, 0.493, 6.02], [6.148, 6.028, 7.467], [8.289, 4.779, 13.198], [6.993, 0.261, 7.115], [2.566, 6.411, 10.394], [2.339, 10.314, 15.468], [1.627, 2.932, 8.065], [8.802, 3.104, 6.543], [10.23, 9.264, 9.87], [5.395, 8.51, 7.048], [6.852, 3.969, 8.969], [8.912, 2.888, 10.429], [4.769, 7.081, 9.292], [9.749, 0.4, 6.534], [2.838, 5.842, 6.19], [1.618, 2.532, 9.641], [8.042, 6.55, 10.765], [6.686, 7.45, 11.052], [6.639, 9.308, 7.784], [1.596, 1.596, 5.844], [1.734, 4.022, 12.058], [2.412, 4.269, 5.905], [7.353, 1.488, 12.426], [5.534, 3.031, 11.296], [9.667, 7.594, 5.541], [8.064, 9.692, 5.026], [3.598, 5.999, 9.191], [0.899, 9.18, 8.786], [7.376, 5.182, 8.036], [8.16, 6.144, 9.163], [9.541, 3.758, 13.166], [4.199, 4.532, 9.416], [4.695, 6.713, 21.607], [4.364, 8.463, 23.418], [3.216, 10.213, 22.992], [7.173, 4.963, 23.371], [8.584, 5.05, 19.291], [9.618, 8.466, 23.415], [7.216, 10.217, 21.412], [4.851, 8.134, 15.986], [0.552, 1.464, 21.885], [3.299, 8.615, 19.229], [5.809, 4.963, 21.893], [8.711, 8.425, 19.616], [3.219, 3.213, 22.989], [1.921, 4.969, 23.368], [1.015, 0.75, 15.292], [7.222, 6.707, 21.41], [6.12, 3.141, 17.735], [4.863, 8.343, 18.03], [4.692, 3.213, 21.599], [4.69, 10.216, 21.607], [9.943, 6.717, 21.602], [1.92, 1.464, 23.358], [9.617, 4.969, 23.418], [2.115, 10.234, 19.37], [6.046, 8.432, 19.732], [8.472, 6.714, 22.995], [5.807, 1.466, 21.896], [9.615, 1.459, 23.413], [8.47, 3.214, 23.0], [5.771, 10.211, 17.558], [1.967, 3.217, 21.405], [2.232, 3.262, 19.227], [4.793, 1.571, 17.986], [7.222, 3.214, 21.414], [0.832, 1.515, 19.739], [9.943, 3.218, 21.61], [3.362, 4.984, 19.439], [10.056, 8.46, 18.18], [9.936, 10.214, 21.597], [7.176, 8.463, 23.364], [10.035, 1.472, 18.129], [1.967, 10.211, 21.404], [1.971, 6.713, 21.405], [7.476, 3.218, 19.243], [7.516, 6.762, 19.319], [4.361, 1.468, 23.417], [4.886, 4.888, 17.919], [3.219, 6.712, 22.993], [3.526, 6.682, 17.613], [3.166, 6.961, 15.484], [2.17, 6.663, 19.26], [5.485, 5.277, 16.003], [0.867, 4.918, 19.679], [8.632, 7.122, 17.421], [0.558, 4.968, 21.89], [3.342, 1.349, 19.345], [1.923, 8.466, 23.362], [3.306, 10.428, 14.109], [0.839, 10.167, 17.881], [8.47, 10.213, 22.994], [7.173, 1.468, 23.372], [10.072, 4.882, 17.864], [6.114, 6.748, 17.89], [4.363, 4.959, 23.412], [0.556, 8.467, 21.887], [5.805, 8.465, 21.893], [0.855, 8.45, 19.801], [6.011, 1.525, 19.678], [6.084, 4.918, 19.687], [8.667, 1.488, 19.551], [10.016, 5.029, 15.974], [8.873, 3.106, 17.697], [3.45, 0.272, 16.634], [7.31, 9.051, 14.982], [4.167, 6.664, 13.857], [9.397, 9.967, 14.933], [0.883, 3.165, 17.668], [1.374, 8.392, 11.843], [0.853, 3.639, 14.97], [1.524, 2.483, 12.697], [7.05, 6.947, 15.743], [5.014, 0.495, 11.67], [2.749, 4.978, 15.455], [0.731, 6.763, 17.863], [5.955, 1.681, 14.775], [5.385, 10.09, 15.158], [9.799, 1.869, 11.998], [8.105, 6.062, 14.114], [7.403, 10.229, 19.199], [8.96, 10.234, 17.405], [4.642, 4.506, 14.078], [2.767, 0.432, 11.92]]}, "notes_on_the_results": {"known_limit": "Where our DFT code holds a lanthanide's 4f shell in the core, it uses pslibrary's PAW files with an added f projector. That projector was set by agreement with VASP, so a repeat in VASP isn't wholly independent. "}, "run_times": ["melt and quench of 2 cells with the learned potential PET-MAD, 64 runs (164 atoms): 3,172 to 6,674 s each on 4 vCPUs (AMD EPYC, Intel Xeon).", "r²SCAN relaxation in our DFT code, 128 runs (164 atoms): 151 to 1,107 s each on 16 vCPUs (AMD EPYC, Intel Xeon).", "HSE06 single point in our DFT code, 4 runs (164 atoms): 592 to 872 s each on 16 vCPUs (AMD EPYC, Intel Xeon)."]}